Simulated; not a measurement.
{"series": "Na adatoms on metals' bcc (110) faces", "what_changes": "the substrate's metal", "about": "These values are gathered from the members' own records, and the series may have further members that aren't given here. A pair of members is compared in the methods that have both. The methods disagree on it if two put it in opposite orders, each by more than any stated margin, and it's otherwise too close to tell if one is within that margin. Signs are counted likewise. A percentage is null where the mean size is within the margin. Agreement between methods doesn't show that they're right.", "quantities": [{"quantity": "barrier for hopping, in the easiest direction, in eV", "methods_and_checks": ["Plane-wave PAW in the DFT code. Sites and paths were searched on a learned potential that was corrected to each member's first method, and were converged in every semilocal one, while any hybrid's values are single points. A barrier for hopping is the highest saddle on the lowest route that was found from the adatom's lowest site to a copy of it, less that site's energy. On flat faces, mostly of metals, r²SCAN+rVV10's barriers have a median error of 26% against 87 measurements, which misses our mark of 20%."], "members": [{"member": "V(110)", "note": "Its own record lists a doubt.", "PBEsol": 0.011, "r²SCAN+rVV10": 0.013, "RPBE": 0.011}, {"member": "Fe(110)", "note": "Its own record lists a doubt.", "RPBE": 0.015, "r²SCAN+rVV10": 0.008}, {"member": "Mo(110)", "r²SCAN+rVV10": 0.034, "PBEsol": 0.041, "RPBE": 0.038}, {"member": "Ta(110)", "r²SCAN+rVV10": 0.025, "PBEsol": 0.034, "RPBE": 0.033}, {"member": "W(110)", "r²SCAN+rVV10": 0.043, "PBEsol": 0.049, "RPBE": 0.047}], "agreement": {"margin": 0.02, "RPBE against r²SCAN+rVV10": {"on_each_member's_sign": {"agree": 3, "disagree": 0, "too_close_to_tell": 2}, "on_each_pair's_order": {"agree": 4, "disagree": 0, "too_close_to_tell": 6}, "mean_difference": 0.0042, "mean_absolute_difference_as_percent_of_the_mean_size": 20.3, "mean_absolute_difference_in_changes_between_members_as_percent_of_their_mean_size": null}, "PBEsol against r²SCAN+rVV10": {"on_each_member's_sign": {"agree": 3, "disagree": 0, "too_close_to_tell": 1}, "on_each_pair's_order": {"agree": 2, "disagree": 0, "too_close_to_tell": 4}, "mean_difference": 0.005, "mean_absolute_difference_as_percent_of_the_mean_size": 20.9, "mean_absolute_difference_in_changes_between_members_as_percent_of_their_mean_size": null}}}, {"quantity": "adsorption energy, in eV", "methods_and_checks": ["Plane-wave PAW in the DFT code. Sites and paths were searched on a learned potential that was corrected to each member's first method, and were converged in every semilocal one, while any hybrid's values are single points. An adsorption energy is from the clean slab and the free atom, and is negative where the atom binds. Against 26 measured adsorption energies of metal atoms, nearly all on metals, r²SCAN+rVV10's median error is 26% (0.53 eV; always guessing the measured median gives 15%), and it binds too strongly in 21. That misses our mark of 10%."], "members": [{"member": "V(110)", "note": "Its own record lists a doubt.", "PBEsol": -2.262, "r²SCAN+rVV10": -2.378, "RPBE": -1.969}, {"member": "Fe(110)", "note": "Its own record lists a doubt.", "RPBE": -2.043, "r²SCAN+rVV10": -2.468}, {"member": "Mo(110)", "r²SCAN+rVV10": -2.248, "PBEsol": -2.176, "RPBE": -1.843}, {"member": "Ta(110)", "r²SCAN+rVV10": -2.429, "PBEsol": -2.282, "RPBE": -2.014}, {"member": "W(110)", "r²SCAN+rVV10": -2.402, "PBEsol": -2.294, "RPBE": -1.98}], "agreement": {"margin": 0.02, "all methods": {"on_each_member's_sign": {"agree": 5, "disagree": 0}, "on_each_pair's_order": {"agree": 7, "disagree": 0, "too_close_to_tell": 3}}, "RPBE against r²SCAN+rVV10": {"on_each_member's_sign": {"agree": 5, "disagree": 0}, "on_each_pair's_order": {"agree": 9, "disagree": 0, "too_close_to_tell": 1}, "mean_difference": 0.415, "mean_absolute_difference_as_percent_of_the_mean_size": 17.4, "mean_absolute_difference_in_changes_between_members_as_percent_of_their_mean_size": 10.8}, "PBEsol against r²SCAN+rVV10": {"on_each_member's_sign": {"agree": 4, "disagree": 0}, "on_each_pair's_order": {"agree": 4, "disagree": 0, "too_close_to_tell": 2}, "mean_difference": 0.111, "mean_absolute_difference_as_percent_of_the_mean_size": 4.7, "mean_absolute_difference_in_changes_between_members_as_percent_of_their_mean_size": 41.1}}}]}